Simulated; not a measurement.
{"title": "HF breaking the Sn–Si back bond of (*Si)₂(*SiF)SnF, on Si(100)-(2×1), with one F on each dimer atom", "sort": "cleavage of a back bond", "process": "chemical etching, by neutral molecules or atoms in a vacuum, with no ions, light or solvent", "equation": "(*Si)₂(*SiF)SnF + HF(g) → (*Si)(*SiF)SnF₂ + *SiH", "notation": "A star marks an atom that is bound to the rest of the solid, a dot a dangling bond, and (g) one molecule or atom in the gas.", "surface": "Si(100)-(2×1), with one F on each dimer atom. Sn took the place of the reacting Si atom.", "molecules": ["HF, hydrogen fluoride"], "series": [{"series": "A molecule breaks one of a surface atom's bonds (the proton's relay: none; the surface: Si(100)-(2×1), with one F on each dimer atom; the site: 1; the bond: to *Si (a back bond); the atom's end groups: F; the atom's bonds to the solid: 3; the reacting element: Sn)", "what_changes": "the etchant", "here": "HF"}, {"series": "A molecule breaks one of a surface atom's bonds (the etchant: HF; the proton's relay: none; the surface: Si(100)-(2×1), with one F on each dimer atom; the site: 1; the atom's end groups: F; the atom's bonds to the solid: 3; the reacting element: Sn; the kind of bond: one to the solid)", "what_changes": "the bond", "here": "to *Si (a back bond)"}, {"series": "A molecule breaks one of a surface atom's bonds (the etchant: HF; the proton's relay: none; the surface: Si(100)-(2×1), with one F on each dimer atom; the site: 1; the bond: to *Si (a back bond); the atom's end groups: F; the atom's bonds to the solid: 3)", "what_changes": "the reacting element", "here": "Sn"}, {"series": "A molecule breaks one of a surface atom's bonds (the etchant: HF; the proton's relay: none; the surface: Si(100)-(2×1), with one F on each dimer atom; the site: 1; the atom's end groups at first: F; the reacting element: Sn; the kind of bond: one to the solid; the earlier steps' gas: F₂)", "what_changes": "the number of earlier steps on that atom, and where an atom has unlike bonds the one that breaks", "here": "0, (*Si)₂(*SiF)SnF, bond to *Si (a back bond)"}, {"series": "A molecule breaks one of a surface atom's bonds (the etchant: HX; the proton's relay: none; the surface: Si(100)-(2×1), with one X on each dimer atom; the site: 1; the bond: to *Si (a back bond); the atom's end groups: X; the atom's bonds to the solid: 3; the reacting element: Sn)", "what_changes": "the halogen X", "here": "F"}], "method": {"slab": "The slab was cut from the bulk crystal, with 7 atomic layers and an H-capped back. The lowest 2 layers and their H are held. For this record DFT relaxed all but the 32 held atoms of the slab's 80 (SnSi₅₅H₁₆F₈), in a periodic cell of 10.87 by 10.87 Å at 90° (1.18 nm²) that is 25 Å high. The cell's sides and the held atoms' places were set beforehand, with our DFT code, another plane-wave PAW code.", "dft": "Plane-wave PAW DFT in VASP 6.6.1, with a cutoff of 500 eV, a 2×2 mesh of k-points shifted from Γ by 0.5 and 0.5 of a step, Gaussian smearing of 0.01 eV and a dipole correction. Each gas is one molecule in a box, at the same cutoff. The PAW datasets are VASP's F_GW_new, H_GW, Si and Sn_d, whose projectors are applied in real space on slabs. Structures were converged on r²SCAN+rVV10's own forces, to 0.03 eV/Å unless a doubt says otherwise, by our optimiser, in which a learned potential only chooses the next point. Each energy is then a single point from a fresh start, with its total moment held at a whole number. Where a closed shell on a slab had orbitals that polarise easily, or a narrow gap, a start with opposed moments was tried too, and a triplet if that won, if the gap was narrow or, in r²SCAN+rVV10, if one atom had filled and empty levels close together. A molecule with a small gap was tried at other total moments. Other methods began from r²SCAN+rVV10's moments, and on a slab kept an open shell's total. The lowest state is given, and that search can miss a lower one. The values in HSE06-D3(BJ), rev-vdW-DF2 and RPBE are such single points on r²SCAN+rVV10's structures, and not those methods' own minima or saddles. RPBE has no dispersion term, so can put a state that dispersion binds, as it does a large adsorbed molecule, far too high. Short launches in RPBE start each run, seed its spins, and print the charges of r²SCAN+rVV10's orbitals, which they then hold still. Their energies and forces, of which VASP can warn, aren't used. HSE06's exact exchange is on VASP's coarser grid (PRECFOCK = Fast), which by an estimate puts about 1% of such cases off by 0.02 to 0.05 eV, or over 10% of a small value.", "search": "Paths were searched with the potential PET-MAD (PET-MAD-S 1.6, learned from r²SCAN without spin), with D3(BJ) added. From 2 choices of reacting atoms it relaxed 99 poses with the bonds half made, tried to climb from 5 of them to saddles, and drove the bonds from 10 other starts, and found 10 paths, repeats included. 2 of the lowest paths were then tried in DFT. The record gives one that runs downhill from the gas if there is one, and otherwise the lowest, preferring those without side reactions. Each saddle has a negative curvature in DFT, and was followed down on both sides. A lower path, or another reaction altogether, may exist. Any barrier between the gas and the path's start wasn't searched for in DFT. Beside those counts, a second search from 23 new starts, with another learned potential, offered DFT one further path. The path that is given came from it. The lowest product was also sought by a second search, from new starts.", "clusters": "A value “on a cluster” is the slab's in HSE06-D3(BJ), plus the named method's less HSE06-D3(BJ)'s on H16F2Si8Sn, which is cut from each structure around the reacting atoms, with H on its 15 cut bonds. A gas is its own cluster. Those runs are PySCF's, all-electron and scalar-relativistic (X2C), with density fitting and no counterpoise correction. The functionals are in x2c-TZVPPall with added diffuse functions, and the VV10 and rVV10 terms are evaluated on densities that were converged without them. Whatever the cluster leaves out, such as most of a molecule's binding by dispersion, stays the hybrid's. As a test of the cut, the change from r²SCAN+rVV10 to HSE06-D3(BJ) in the barrier differs by 0.00 eV between cluster and slab, or 0% of that value. In six steps of deposition, ωB97M-V's values on a cluster lay a mean 0.07 eV (6%) from its values on the whole slab in our DFT code, mostly binding more, and 0.19 eV (25%) for one adsorption.", "zero_point_terms": "They are harmonic, from the vibrations of 10 atoms at and around the reacting bonds, with all the others held. DFT's are from central differences of 0.03 Å, which soften the turning of an X–H, so that a free H₂'s or HF's reads up to about 200i cm⁻¹. "}, "known_errors": ["Where 17 saddles from the same search were set against experiments, mostly for small molecules on silicon and metals, r²SCAN+rVV10's energy from the gas was off by 0.38 eV on average (70% of their mean size), and too low in 16. Against seven measured activation energies of eliminations from silanes, halodisilanes and germanes in the gas, r²SCAN+rVV10 with zero-point terms was off by 0.18 eV on average (8%), and missed our mark on the changes between like reactions (0.28 eV off, or about 100% of their mean size). On those molecules ωB97M-V (7%) and CCSD(T) (5%) met our marks. The highest step of one atom's removal didn't predict the measured activation energies of eight whole etches of Si and SiO₂, and missed our mark. Three of those, all by halogens or their atoms, had a stage for which no path to a stable product was found, and the other five were off by 0.8 eV on average (about 80%). These checks, and any counts of repeated searches, are from calculations in our DFT code, another code. The quickest 26 of 28 steps that were searched afresh in both codes had the same sort of outcome, though in one a search found only a part of the path. Their r²SCAN+rVV10 barriers and other energies differed by a mean 0.018 eV (under 2%), and by at most 0.05 eV but for two reaction energies (0.13 and 0.28 eV), whose searches probably found different products. The other 2 weren't compared.", "In a random 44 steps with a whole barrier, a harder search from another seed moved that by a mean 0.04 eV (3%), and lowered no highest saddle by over 0.05 eV, but in two it found only a barrier 0.3 or 0.5 eV (5 or 48%) higher. Of eight with a partial or stray path, it lowered one by 1.05 eV (75% of those barriers' mean). Of 11 with no barrier, it gave a saddle in one. ", "Energies are electronic ones, extrapolated to no smearing, with no zero-point, thermal or entropy terms and no spin–orbit coupling. They hold for this slab and coverage, and the slab's size wasn't varied for this case."], "reacting_bonds": {"mechanism_searched": "The reacting Sn atom gains F, and the Si atom from which it parts gains H.", "site_and_mechanism": "directly", "bonds_to_form": ["Sn49–F81", "Si41–H82"], "bonds_to_break": ["F81–H82", "Sn49–Si41"]}, "outcome": "One saddle was found on the path.", "values": [{"quantity": "barrier", "definition": "The energy of the saddle less that of the path's start.", "eV": {"r²SCAN+rVV10": 1.62, "HSE06-D3(BJ)": 1.8, "rev-vdW-DF2": 1.57, "RPBE": 1.54, "ωB97M-V on a cluster": 1.9}, "agreement": "The slab's 3 methods with dispersion span 0.23 eV, or 14% of r²SCAN+rVV10's value.", "zero_point_term_to_add_eV": {"r²SCAN+rVV10": -0.15}}, {"quantity": "saddle's energy from the gas", "definition": "The energy of the saddle less that of the reactants apart. It's negative where the saddle lies below the gas's level.", "eV": {"r²SCAN+rVV10": 0.95, "HSE06-D3(BJ)": 1.26, "rev-vdW-DF2": 0.97, "RPBE": 1.35, "ωB97M-V on a cluster": 1.31}, "agreement": "The slab's 3 methods with dispersion agree on the sign, and span 0.31 eV, or 33% of r²SCAN+rVV10's value. RPBE, without dispersion, has the same sign as r²SCAN+rVV10.", "zero_point_term_to_add_eV": {"r²SCAN+rVV10": -0.08}}, {"quantity": "reverse barrier", "definition": "The energy of the saddle less that of the path's end.", "eV": {"r²SCAN+rVV10": 0.95, "HSE06-D3(BJ)": 0.93, "rev-vdW-DF2": 0.88, "RPBE": 0.87, "ωB97M-V on a cluster": 1.12}, "agreement": "The slab's 3 methods with dispersion span 0.07 eV, or 7% of r²SCAN+rVV10's value.", "zero_point_term_to_add_eV": {"r²SCAN+rVV10": -0.08}}, {"quantity": "adsorption energy", "definition": "The energy of the path's start less that of the reactants apart. It's negative where the gas binds, before it reacts. Only places near the reacting sites were searched.", "eV": {"r²SCAN+rVV10": -0.67, "HSE06-D3(BJ)": -0.55, "rev-vdW-DF2": -0.6, "RPBE": -0.19, "ωB97M-V on a cluster": -0.59}, "agreement": "The slab's 3 methods with dispersion agree on the sign, and span 0.12 eV, or 18% of r²SCAN+rVV10's value. RPBE, without dispersion, has the same sign as r²SCAN+rVV10.", "zero_point_term_to_add_eV": {"r²SCAN+rVV10": 0.08}}, {"quantity": "reaction energy", "definition": "The energy of the path's end less that of the reactants apart. It's negative where the step releases energy. The product is the minimum in which this path ends, and may not be the lowest.", "eV": {"r²SCAN+rVV10": 0.0, "HSE06-D3(BJ)": 0.33, "rev-vdW-DF2": 0.1, "RPBE": 0.48, "ωB97M-V on a cluster": 0.19}, "agreement": "The slab's 3 methods with dispersion span 0.33 eV.", "zero_point_term_to_add_eV": {"r²SCAN+rVV10": 0.0}}], "rate_constants": {"about": "log₁₀ of rates in s⁻¹ over one saddle at one site, by harmonic transition-state theory. Each takes its method's energies, and r²SCAN+rVV10's quantum vibrations of the atoms that the zero-point terms cover, with those under 50 cm⁻¹ raised to that. The spread is that of the methods with dispersion. It isn't the whole error, since tunnelling, other paths, anharmonic motion and the other atoms' entropy are left out. None is given where a barrier is too low for the theory, or from a molecule that the method binds by under 3kT. They haven't been checked against measurements, and aren't rates of growth or etching.", "tables": [{"of": "From the gas over the saddle. It's for a free site and an ideal gas at 1 Torr, and holds while adsorbed molecules mostly desorb again. None is given where they would mostly fill the site.", "rates": [{"celsius": 25, "log10_per_second": {"r²SCAN+rVV10": null, "HSE06-D3(BJ)": -16.9, "rev-vdW-DF2": -12.1, "RPBE": -18.5, "ωB97M-V on a cluster": -17.8}}, {"celsius": 250, "log10_per_second": {"r²SCAN+rVV10": -5.4, "HSE06-D3(BJ)": -8.4, "rev-vdW-DF2": -5.7, "RPBE": -9.3, "ωB97M-V on a cluster": -8.9}, "spread_in_decades": 3.5}, {"celsius": 600, "log10_per_second": {"r²SCAN+rVV10": -2.0, "HSE06-D3(BJ)": -3.8, "rev-vdW-DF2": -2.1, "RPBE": -4.3, "ωB97M-V on a cluster": -4.1}, "spread_in_decades": 2.1}]}, {"of": "From the path's start over the saddle. The molecule can desorb instead, so this doesn't rank gases by how readily they react.", "rates": [{"celsius": 25, "log10_per_second": {"r²SCAN+rVV10": -12.2, "HSE06-D3(BJ)": -15.3, "rev-vdW-DF2": -11.3, "RPBE": -10.8, "ωB97M-V on a cluster": -16.8}, "spread_in_decades": 5.5}, {"celsius": 250, "log10_per_second": {"r²SCAN+rVV10": -1.4, "HSE06-D3(BJ)": -3.2, "rev-vdW-DF2": -0.9, "RPBE": null, "ωB97M-V on a cluster": -4.0}, "spread_in_decades": 3.1}, {"celsius": 600, "log10_per_second": {"r²SCAN+rVV10": 4.4, "HSE06-D3(BJ)": 3.3, "rev-vdW-DF2": 4.7, "RPBE": null, "ωB97M-V on a cluster": 2.8}, "spread_in_decades": 1.9}]}, {"of": "Backwards from the path's end over the saddle.", "rates": [{"celsius": 25, "log10_per_second": {"r²SCAN+rVV10": -1.9, "HSE06-D3(BJ)": -1.6, "rev-vdW-DF2": -0.7, "RPBE": -0.7, "ωB97M-V on a cluster": -4.8}, "spread_in_decades": 4.1}, {"celsius": 250, "log10_per_second": {"r²SCAN+rVV10": 4.5, "HSE06-D3(BJ)": 4.7, "rev-vdW-DF2": 5.2, "RPBE": 5.2, "ωB97M-V on a cluster": 2.9}, "spread_in_decades": 2.3}, {"celsius": 600, "log10_per_second": {"r²SCAN+rVV10": 8.0, "HSE06-D3(BJ)": 8.1, "rev-vdW-DF2": 8.4, "RPBE": 8.4, "ωB97M-V on a cluster": 7.0}, "spread_in_decades": 1.4}]}]}, "notes": ["A separate search over sites and conformers found no product of this equation alone that lies more than 0.05 eV below this path's."], "states": {"about": "All of these are r²SCAN+rVV10's, unless a key names another method. An atom's number is its place in the cell, and a bonded neighbour is any atom within about 1.3 times the sum of the covalent radii, which at a saddle can be a mere contact. Energies count from the surface before the step, with any arriving gas far away. An imaginary wavenumber is from DFT's curvature along a direction that the optimiser's model gave, so its size is roughly a lower limit. Stiff vibrations are the harmonic ones above 1300 cm⁻¹, of the atoms around the reacting bonds alone. A slab's gap and edges are those of the whole thin slab at its k-points, surface states and underside included, so they aren't the material's own. Those points omit Γ, so they can overstate even the slab's gap, and serve only to compare states. Where a molecule has no bound empty level, its LUMO is a state of its box. The dipole is the whole cell's, and is positive where its positive end is on top. Bader's charges are left out where their basins were doubtful, and on a slab with covalent bonds between like atoms, where their signs can mislead. Hirshfeld's are on another scale, and are usually several times smaller. ", "in_order": [{"state": "the surface before the step", "is": "a minimum", "lengths_Å": {"Sn49–Si41": 2.57}, "bonded_neighbours_Å": {"Si41": "Si50 2.33, Si34 2.36, Si37 2.36, Sn49 2.57", "Sn49": "F73 1.93, Si41 2.57, Si48 2.57, Si52 2.64"}, "hirshfeld_charges_e": {"Si41": -0.03, "Sn49": 0.31}, "gap_eV": {"r²SCAN+rVV10": 1.4, "HSE06-D3(BJ)": 1.84}, "band_edges_from_the_vacuum_eV": {"r²SCAN+rVV10": {"highest_filled": -6.86, "lowest_empty": -5.47}, "HSE06-D3(BJ)": {"highest_filled": -7.2, "lowest_empty": -5.36}}, "dipole_e_Å": -1.14}, {"state": "the arriving gas", "is": "a molecule of HF", "lengths_Å": {"F81–H82": 0.92}, "stiff_vibrations_per_cm": [4055], "bonded_neighbours_Å": {"F81": "H82 0.92", "H82": "F81 0.92"}, "hirshfeld_charges_e": {"F81": -0.22, "H82": 0.22}, "homo_lumo_gap_eV": {"r²SCAN+rVV10": 9.72, "HSE06-D3(BJ)": 10.73}}, {"state": "the path's start", "is": "a minimum", "energy_eV": -0.67, "lengths_Å": {"Sn49–F81": 3.37, "Si41–H82": 3.25, "F81–H82": 0.96, "Sn49–Si41": 2.55}, "stiff_vibrations_per_cm": [3330], "bonded_neighbours_Å": {"Si41": "Si50 2.33, Si34 2.35, Si37 2.35, Sn49 2.55", "Sn49": "F73 1.99, Si41 2.55, Si48 2.56, Si52 2.64", "F81": "H82 0.96", "H82": "F81 0.96"}, "hirshfeld_charges_e": {"Si41": -0.03, "Sn49": 0.31, "F81": -0.19, "H82": 0.14}, "gap_eV": {"r²SCAN+rVV10": 1.42, "HSE06-D3(BJ)": 1.85}, "dipole_e_Å": -1.02}, {"state": "the saddle", "is": "a saddle", "energy_eV": 0.95, "lengths_Å": {"Sn49–F81": 2.11, "Si41–H82": 1.8, "F81–H82": 1.19, "Sn49–Si41": 3.04}, "angles_deg": {"H82–F81–Sn49": 78, "Si41–Sn49–F81": 68, "F81–H82–Si41": 167, "Sn49–Si41–H82": 46}, "imaginary_wavenumber_per_cm": 905, "bonded_neighbours_Å": {"Si41": "H82 1.80, Si50 2.33, Si34 2.36, Si37 2.37, Sn49 3.04", "Sn49": "F73 1.95, F81 2.11, Si48 2.56, Si52 2.61, Si41 3.04", "F81": "H82 1.19, Sn49 2.11", "H82": "F81 1.19, Si41 1.80"}, "hirshfeld_charges_e": {"Si41": -0.04, "Sn49": 0.41, "F81": -0.15, "H82": 0.04}, "gap_eV": {"r²SCAN+rVV10": 1.32, "HSE06-D3(BJ)": 1.76}, "dipole_e_Å": -1.18}, {"state": "the path's end", "is": "a minimum", "energy_eV": 0.0, "lengths_Å": {"Sn49–F81": 1.92, "Si41–H82": 1.49, "F81–H82": 2.49, "Sn49–Si41": 3.53}, "stiff_vibrations_per_cm": [2166], "bonded_neighbours_Å": {"Si41": "H82 1.49, Si34 2.34, Si50 2.34, Si37 2.35", "Sn49": "F81 1.92, F73 1.97, Si52 2.61, Si48 2.61", "F81": "Sn49 1.92", "H82": "Si41 1.49"}, "hirshfeld_charges_e": {"Si41": 0.06, "Sn49": 0.47, "F81": -0.27, "H82": -0.08}, "gap_eV": {"r²SCAN+rVV10": 1.51, "HSE06-D3(BJ)": 1.96}, "dipole_e_Å": -1.25}]}, "structures": {"about": "Positions in Å of the reacting groups and the atoms that hold them, with the vacuum along +z. The minima and saddles are r²SCAN+rVV10's. The slab is periodic in its plane, so two bonded atoms may be printed a cell apart.", "the path's start": "Si34 2.71 8.18 12.45; Si37 5.44 5.44 12.26; Si41 4.20 6.84 13.69; Si48 1.30 3.96 13.71; Sn49 3.24 4.92 15.07; Si50 5.98 7.68 14.93; Si52 5.10 3.05 15.00; F73 2.69 5.74 16.79; F81 2.62 8.10 15.99; H82 2.60 7.29 16.49", "the saddle": "Si34 2.74 8.19 12.45; Si37 5.38 5.42 12.34; Si41 4.15 6.84 13.78; Si48 1.30 3.95 13.70; Sn49 3.16 4.46 15.40; Si50 6.00 7.72 14.89; Si52 5.25 2.96 14.98; F73 2.48 3.50 16.95; F81 2.94 6.28 16.44; H82 3.38 6.66 15.40", "the path's end": "Si34 2.72 8.23 12.39; Si37 5.40 5.42 12.28; Si41 4.19 6.91 13.64; Si48 1.33 3.94 13.79; Sn49 3.11 4.24 15.68; Si50 5.97 7.70 14.94; Si52 5.26 2.94 15.00; F73 2.48 2.73 16.76; F81 3.02 5.66 16.97; H82 3.26 6.19 14.54"}, "run_times": ["search for the step's paths with the learned potential PET-MAD and D3(BJ) (82 atoms): 1,877 s on 16 vCPUs (AMD EPYC).", "starts for a second search with the learned potential PET-MAD and D3(BJ) (82 atoms): 168 s on 8 vCPUs (Intel Xeon).", "searches for saddles and their ends with a learned potential, and not DFT (82 atoms): 71 s on one shared H100.", "single points on a second search's paths with the learned potential PET-MAD and D3(BJ) (82 atoms): 31 s on 4 vCPUs (AMD EPYC).", "search for the lowest product with the learned potential PET-MAD and D3(BJ) (82 atoms): 190 s on 16 vCPUs (AMD EPYC).", "first guesses at the step's saddles with the learned potential PET-MAD and D3(BJ) (82 atoms): 132 s on 16 vCPUs (Intel Xeon).", "relaxations with a learned potential, and not DFT (82 atoms): 28 s on one shared H100.", "checks of the proposed structures with the learned potential PET-MAD and D3(BJ) (82 atoms): 22 s on 8 vCPUs (AMD EPYC).", "single points of a molecule or a capped cluster in HSE06-D3(BJ), ωB97M-V, r²SCAN+rVV10, in a triple-zeta basis, in PySCF, 4 runs (25 to 27 atoms): 316 to 407 s each on 16 vCPUs (AMD EPYC).", "single points of a molecule or a capped cluster in HSE06-D3(BJ), ωB97M-V, r²SCAN+rVV10, in a triple-zeta basis, in PySCF (2 atoms): 10 s on 8 vCPUs (AMD EPYC)."]}